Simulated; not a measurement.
{"formula": "Fe3S4", "space_group": "P-1", "property": "electric field gradients and quadrupole couplings", "method": {"name": "r²SCAN", "program": "dft", "known_error": "In our tests on 74 crystals, none a known magnet or with a U, 83 quadrupole couplings lay typically 10% from the measured ones, but small ones can be far off, and in four salts with nearly degenerate d orbitals Fe's Mössbauer splittings were mostly 1.6 to 3 times too large."}, "notes": ["The gradients are for atoms at rest. Vzz is the tensor's principal value of largest size. A coupling is the size of eQVzz/h, for the isotope's tabulated quadrupole moment Q (Stone, IAEA, INDC(NDS)-0833, 2021). A site's number counts its element's sites in the structure's order.", "The gradients are those of the magnetic state, whose order, uneven filling of the orbitals or slight distortion can give a site a gradient or an asymmetry that the structure's symmetry forbids. Where it makes a site's atoms differ, the largest is given. An NQR line leaves out the hyperfine field of that order, which would split it.", "The remaining notes are on the crystal's structure and ground state.", "Without a U, r²SCAN can turn an insulating sulfide or selenide with moments into a metal, as r²SCAN did GaV₄S₈ in our tests, though most such metals had no gap in HSE06 either.", "r²SCAN can give a metal moments that are too large, or that the real one lacks, and can choose the wrong order."], "caution": "Some of these results are doubtful; see the notes after them.", "structure": {"cell": {"a": 6.275, "b": 6.287, "c": 6.451, "alpha": 94.99, "beta": 90.99, "gamma": 93.75}, "sites": [["Fe", "2i", 0.0453, 0.2178, 0.4005], ["Fe", "2i", 0.1102, 0.4441, 0.8154], ["Fe", "2i", 0.2858, 0.5945, 0.4474], ["S", "2i", 0.1189, 0.855, 0.2847], ["S", "2i", 0.2197, 0.3808, 0.1337], ["S", "2i", 0.2691, 0.7679, 0.7763], ["S", "2i", 0.3565, 0.2796, 0.6122]], "relaxed_in": "r²SCAN", "starting_structure": "a calculated one from the Open Quantum Materials Database"}, "values": {"sites": {"Fe1": {"Vzz_1e21_V_per_m2": 2.47, "asymmetry": 0.64}, "Fe2": {"Vzz_1e21_V_per_m2": -4.05, "asymmetry": 0.16}, "Fe3": {"Vzz_1e21_V_per_m2": 0.49, "asymmetry": 0.95}, "S1": {"Vzz_1e21_V_per_m2": 5.58, "asymmetry": 0.78, "Vzz_axis": "at 38° to its shortest bond (to Fe)", "isotope": "33S", "quadrupole_coupling_size_MHz": 9.36, "highest_NQR_line_MHz": 5.13}, "S2": {"Vzz_1e21_V_per_m2": -5.07, "asymmetry": 0.83, "Vzz_axis": "at 88° to its shortest bond (to Fe)", "isotope": "33S", "quadrupole_coupling_size_MHz": 8.5, "highest_NQR_line_MHz": 4.71}, "S3": {"Vzz_1e21_V_per_m2": -4.97, "asymmetry": 0.44, "Vzz_axis": "at 88° to its shortest bond (to Fe)", "isotope": "33S", "quadrupole_coupling_size_MHz": 8.34, "highest_NQR_line_MHz": 4.31}, "S4": {"Vzz_1e21_V_per_m2": 5.7, "asymmetry": 0.65, "Vzz_axis": "at 33° to its shortest bond (to Fe)", "isotope": "33S", "quadrupole_coupling_size_MHz": 9.57, "highest_NQR_line_MHz": 5.11}}}, "ground_state": {"method": "r²SCAN", "program": "dft", "energy_above_hull_meV_per_atom": 126, "magnetic_order": "ferrimagnetic"}, "notes_on_the_results": {"notes": ["By Löwdin's projections, S1's p orbital along the axis of Vzz holds 1.50 electrons, and the two across it 1.59 each on average; S2's p orbital along the axis of Vzz holds 1.61 electrons, and the two across it 1.52 each on average; S4's p orbital along the axis of Vzz holds 1.49 electrons, and the two across it 1.59 each on average. These counts move charge from anions to cations, so they compare only between sites with like neighbours, and to about 0.03 electron. In our tests an imbalance of under 0.2 electron followed the gradient poorly.", "At Fe1, Fe2 and Fe3, a coarser mesh of k-points may change the gradient by up to a quarter, or by 0.04 × 10²¹ V/m² where it is small.", "Where the asymmetry is near 1, Vzz's sign and axis say little.", "The remaining notes are on the crystal's structure and ground state.", "The crystal's relaxation began in space group R-3 with 14 atoms in the primitive cell, and didn't keep that symmetry.", "Another structure of this formula, one from the Materials Project in space group Fd-3m, lies 114 meV per atom below the crystal."]}, "run_times": {"this_property": ["r²SCAN single point with electric field gradients, 2 runs (14 atoms, spin-polarised): 79 s (360 k-points) and 2.6 min (770 k-points) on 16 vCPUs (AMD EPYC).", "r²SCAN single point (14 atoms, 360 k-points, spin-polarised): 2.0 min on 16 vCPUs (AMD EPYC).", "Together these used 96 vCPU-minutes."]}}